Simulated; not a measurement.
{"formula": "La3Au2Sn4", "space_group": "C2/m", "property": "plasma frequency and Fermi velocity", "method": {"name": "r²SCAN", "program": "The DFT code and BoltzTraP2 26.3.1", "known_error": "In our tests on 28 metals, its plasma frequencies missed the measured ones by 13% in the median and were mostly too high, most of all in the magnets Fe and FeSn, at 1.7 and 2.6 times the measured."}, "notes": ["BoltzTraP2 interpolated the bands from 4942 irreducible k-points. The sums over the Fermi surface are at 300 K, without spin–orbit coupling. The plasma frequency is Drude's, unscreened. All electrons are taken to have one mean free path λ, which isn't calculated. Correlations that make electrons heavier are left out."], "caution": "The crystal's structure or ground state is in some doubt; see the notes after the results.", "structure": {"cell": {"a": 12.025, "b": 4.694, "c": 9.204, "beta": 102.75}, "sites": [["La", "2a", 0, 0, 0], ["La", "4i", 0.3321, 0, 0.3372], ["Au", "4i", 0.3654, 0, 0.6931], ["Sn", "4i", 0.0441, 0, 0.3688], ["Sn", "4i", 0.3031, 0, 0.9576]], "relaxed_in": "r²SCAN", "starting_structure": "a calculated one from the Alexandria database"}, "values": {"plasma_frequency_eV": 2.5, "rms_fermi_velocity_1e5_m_per_s": 3.25, "resistivity_times_mean_free_path_1e-16_ohm_m2": 27.8, "lowest_plasma_frequency_eV": 2.31, "highest_plasma_frequency_eV": 2.59, "resistivity_times_mean_free_path_along_best_axis_1e-16_ohm_m2": 24.2, "resistivity_times_mean_free_path_along_worst_axis_1e-16_ohm_m2": 34.3}, "ground_state": {"method": "r²SCAN", "program": "dft", "energy_above_hull_meV_per_atom": 26, "magnetic_order": "none"}, "notes_on_the_results": {"notes": ["The plasma frequency is 2.59 eV along b, 2.58 normal to the ab plane and 2.31 along a, with a root mean square of 2.50. On their own k-mesh, these sums have 0.64 states per eV and atom at the Fermi level.", "The resistivity times λ is 24.2 × 10⁻¹⁶ Ω m² at 9° from the normal to the ab plane, 26.8 along b and 34.3 at 9° from a, with a harmonic mean of 27.8.", "The remaining notes are on the crystal's structure and ground state.", "The crystal's relaxation moved far from the starting structure."]}, "run_times": {"this_property": ["r²SCAN single point with band energies, 11 runs (9 atoms, 200 k-points): from 13 s (bands at 86 k-points) to 2.0 min (bands at 1,647 k-points) on 16 vCPUs (Intel Xeon), summing to 11 min.", "BoltzTraP2, band interpolation and Boltzmann transport, 4 runs (9 atoms, 6 bands): from 2 s (86 irreducible k-points) to 12 s (1,675 irreducible k-points) on 4 vCPUs (Intel Xeon), summing to 20 s.", "BoltzTraP2, band interpolation and Boltzmann transport (9 atoms, 6 bands, 4,942 irreducible k-points): 54 s on 32 vCPUs (Intel Xeon).", "Together these used 3.3 vCPU-hours."]}}